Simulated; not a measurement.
{"formula": "Mg3Rh4Bi", "space_group": "R-3m", "property": "plasma frequency and Fermi velocity", "method": {"name": "r²SCAN", "program": "The DFT code and BoltzTraP2 26.3.1", "known_error": "In our tests on 28 metals, its plasma frequencies missed the measured ones by 13% in the median and were mostly too high, most of all in the magnets Fe and FeSn, at 1.7 and 2.6 times the measured."}, "notes": ["BoltzTraP2 interpolated the bands from 1248 irreducible k-points. The sums over the Fermi surface are at 300 K, without spin–orbit coupling. The plasma frequency is Drude's, unscreened. All electrons are taken to have one mean free path λ, which isn't calculated. Correlations that make electrons heavier are left out."], "caution": "The crystal's structure or ground state is in some doubt; see the notes after the results.", "values": {"plasma_frequency_eV": 4.01, "rms_fermi_velocity_1e5_m_per_s": 6.21, "resistivity_times_mean_free_path_1e-16_ohm_m2": 22.1, "lowest_plasma_frequency_eV": 3.93, "highest_plasma_frequency_eV": 4.17, "resistivity_times_mean_free_path_along_best_axis_1e-16_ohm_m2": 21.2, "resistivity_times_mean_free_path_along_worst_axis_1e-16_ohm_m2": 22.5}, "structure": {"cell": {"a": 4.46, "c": 21.844}, "sites": [["Mg", "3a", 0, 0, 0], ["Mg", "6c", 0, 0, 0.2557], ["Rh", "6c", 0, 0, 0.1255], ["Rh", "6c", 0, 0, 0.3761], ["Bi", "3b", 0, 0, 0.5]], "relaxed_in": "r²SCAN", "starting_structure": "a calculated one from the Alexandria database"}, "ground_state": {"method": "r²SCAN", "program": "dft", "energy_above_hull_meV_per_atom": 18, "magnetic_order": "none"}, "notes_on_the_results": {"notes": ["The plasma frequency is 3.93 eV in the ab plane and 4.17 along c, with a root mean square of 4.01. On their own k-mesh, these sums have 0.25 states per eV and atom at the Fermi level.", "The resistivity times λ is 22.5 × 10⁻¹⁶ Ω m² in the ab plane and 21.2 along c, with a harmonic mean of 22.1.", "The remaining notes are on the crystal's structure and ground state.", "The crystal lies 18 meV per atom above another structure of this formula, one from our own calculations in space group Im-3m."]}, "run_times": {"this_property": ["r²SCAN single point with band energies, 2 runs (8 atoms, 392 k-points): 17 s (bands at 88 k-points) and 22 s (bands at 169 k-points) on 4 vCPUs (AMD EPYC).", "r²SCAN single point with band energies, 5 runs (8 atoms, 392 k-points): from 10 s (bands at 320 k-points) to 21 s (bands at 1,248 k-points) on 16 vCPUs (AMD EPYC), summing to 72 s.", "BoltzTraP2, band interpolation and Boltzmann transport, 4 runs (8 atoms, 4 bands): from 9 s (512 irreducible k-points) to 16 s (1,248 irreducible k-points) on 4 vCPUs (AMD EPYC), summing to 45 s.", "Together these used 25 vCPU-minutes."]}}